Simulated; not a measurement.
{"formula": "Ca3Pt2", "space_group": "R-3", "property": "electric field gradients and quadrupole couplings", "method": {"name": "r²SCAN", "program": "dft", "known_error": "These runs use's own PAW data, which differ from the ground state's."}, "notes": ["The gradients are for atoms at rest. Vzz is the tensor's principal value of largest size. A coupling is the size of eQVzz/h, for the isotope's tabulated quadrupole moment Q (Stone, IAEA, INDC(NDS)-0833, 2021). A site's number counts its element's sites in the structure's order.", "Spin–orbit coupling is left out, which can move the gradients at and beside Pt. In our tests it moved some heavy elements' by next to nothing, and Bi's in Bi₂Se₃ by over half.", "We haven't compared a gradient at Pt with measurement, so the known error doesn't cover it."], "caution": "Some of these results are doubtful; see the notes after them.", "values": {"sites": {"Ca1": {"Vzz_1e21_V_per_m2": 1.29, "asymmetry": 0.0, "isotope": "43Ca", "quadrupole_coupling_size_MHz": 1.28, "highest_NQR_line_MHz": 0.273}, "Ca2": {"Vzz_1e21_V_per_m2": 2.59, "asymmetry": 0.0, "isotope": "43Ca", "quadrupole_coupling_size_MHz": 2.55, "highest_NQR_line_MHz": 0.547}, "Ca3": {"Vzz_1e21_V_per_m2": 1.49, "asymmetry": 0.69, "isotope": "43Ca", "quadrupole_coupling_size_MHz": 1.47, "highest_NQR_line_MHz": 0.3}, "Pt": {"Vzz_1e21_V_per_m2": -16.4, "asymmetry": 0.27, "Vzz_axis": "towards a neighbouring Pt"}}}, "structure": {"cell": {"a": 8.779, "c": 16.853}, "sites": [["Ca", "3a", 0, 0, 0], ["Ca", "6c", 0, 0, 0.2002], ["Ca", "18f", 0.0083, 0.2622, 0.594], ["Pt", "18f", 0.0194, 0.6124, 0.5666]], "relaxed_in": "r²SCAN", "starting_structure": "a calculated one from the Materials Project"}, "ground_state": {"method": "r²SCAN", "program": "dft", "energy_above_hull_meV_per_atom": 0, "magnetic_order": "none"}, "notes_on_the_results": {"notes": ["By Löwdin's projections in the DFT code, Pt's d orbitals hold 9.25 electrons, and dxy + dx²−y² − (dxz + dyz)/2 − dz² is +0.02, with z along the axis of Vzz. These counts move charge from anions to cations, so they compare only between sites with like neighbours, and to about 0.03 electron. A positive imbalance makes Vzz more positive, but uneven p orbitals, which aren't counted, often outweigh it.", "The gradient at Pt is what is left of large parts that cancel.", "At Ca1, Ca2 and Ca3, a coarser mesh of k-points may change the gradient by up to a quarter, or by 0.04 × 10²¹ V/m² where it is small."]}, "run_times": {"this_property": ["r²SCAN single point with electric field gradients (15 atoms, 648 k-points): 56 s on 16 vCPUs (Intel Xeon).", "r²SCAN single point with electric field gradients on a coarser k-mesh as a check (15 atoms, 324 k-points): 1.7 min on 4 vCPUs (Intel Xeon).", "r²SCAN single point (15 atoms, 324 k-points): 21 s on 16 vCPUs (AMD EPYC).", "Together these used 27 vCPU-minutes."]}}